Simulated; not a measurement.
{"formula": "AuSeO3", "space_group": "P-1", "property": "point defect", "of": {"defect": "Se vacancy"}, "method": {"name": "r²SCAN+rVV10 supercell at one k-point, searched from several starting structures in PBEsol, corrected for its size, and set against HSE06's band edges", "program": "VASP 6.6.1, with our DFT code for the band edges and the permittivity, and pydefect 0.10.1 for the correction", "known_error": "Seven anion vacancies' levels were 0.6 eV from measured ones on average; formation energies were 0.5 eV off for Schottky and Frenkel pairs, nearly all in halides, and a like calculation of neutral oxygen vacancies was 0.8 eV off."}, "notes": ["Charges from +2 to −2 were calculated, in a supercell of 60 atoms whose images lie 9.7 Å apart. There, at one mean-value k-point, away from Γ, VASP relaxed 14 defect structures with PBEsol, and then, with r²SCAN+rVV10, the best at each charge that the defect held. A relaxation stops, often at its first step in the second functional, once it is predicted to gain under 4 meV more in the first or 8 meV in the second, and that gain is counted. One that runs out of steps may have up to 50 meV left. The size correction (after Kumagai and Oba) uses a static permittivity of 4.7 to 10.0 by axis.", "Only the nearest neighbours are listed, so longer bonds may be left out.", "The remaining notes are on the crystal's structure and ground state.", "In our tests on compounds of Rh, Ir, Pd, Pt or Au with oxygen or a halogen, the gap in r²SCAN+rVV10 was typically 30 to 50% narrower than HSE06's, which may itself be too wide.", "With spin–orbit coupling a gap in r²SCAN+rVV10 is usually too narrow, so it needn't be nearer the real one than the gap without."], "caution": "Some of these results are doubtful; see the notes after them.", "values": {"stable_charges": null, "transition_levels": null, "formation_energy_with_fermi_level_at_valence_band_top_eV": null, "formation_energy_with_fermi_level_in_mid_gap_eV": null}, "structure": {"cell": {"a": 4.481, "b": 4.754, "c": 7.35, "alpha": 80.81, "beta": 79.92, "gamma": 87.64}, "sites": [["Au", "1a", 0, 0, 0], ["Au", "1b", 0, 0, 0.5], ["Se", "2i", 0.4573, 0.6063, 0.2477], ["O", "2i", 0.1781, 0.6284, 0.1081], ["O", "2i", 0.265, 0.663, 0.4571], ["O", "2i", 0.3893, 0.0554, 0.8208]], "relaxed_in": "r²SCAN+rVV10", "starting_structure": "a calculated one from the Alexandria database"}, "ground_state": {"method": "r²SCAN+rVV10", "program": "our DFT code", "energy_above_hull_meV_per_atom": 33, "magnetic_order": "none"}, "notes_on_the_results": {"notes": ["The band edges are HSE06's, by our DFT code, 2.3 eV apart. Aligned by the mean electrostatic potential, HSE06's valence-band top lies 0.50 eV below r²SCAN+rVV10's, and its conduction-band bottom 0.45 eV above r²SCAN+rVV10's, whose gap is 1.33 eV with the supercell's settings. These values leave out spin–orbit coupling, which narrows the ground state's gap by 0.14 eV. Unless it is said below, a deep level stays put while those edges move, so its depth changes by that edge's shift.", "The defect's levels aren't settled, since at a charge of +2 the whole cell rearranged. Started from the same rearrangement, the perfect supercell gains nothing that matters in PBEsol, so the rearrangement is the defect's own, and reaches too far for this cell.", "The study goes on without counting those runs of the defect, so none of the numbers below is settled. That leaves no calculated state at a charge of +2, though one there may be stable. It may lie far lower, so any formation energy below may be far too high, and any charge beyond those that were calculated is a guess. As the Fermi level rises through the gap, the defect's charge goes from 0 to −1, then −2. (0/−1) lies 1.32 eV above the valence-band top and 0.96 eV below the conduction-band bottom. (−1/−2) lies 2.28 eV above the valence-band top and 0.00 eV below the conduction-band bottom.", "At a charge of 0, one O atom nearby moves 1.5 Å, into the empty site, and then has 2 O at 1.44 to 1.48 Å. At a charge of −1, with one unpaired electron and 88% of the atoms' spin on three O and one Au, one O atom nearby moves 1.7 Å, and then has 1 O at 1.35 Å, while 2 other O atoms move 0.9 to 1.1 Å. At a charge of −2, one O atom nearby moves 1.5 Å, and then has 1 O at 1.39 Å, while 2 other O atoms move 0.9 to 1.3 Å, and 4 atoms have between them formed 1 O–O bond of 1.39 Å and 1 O–Se bond of 2.04 Å.", "Formation energy, not settled: 2.89 eV with the Fermi level in mid-gap (2.89 eV at the valence-band top and 1.92 eV at the conduction-band bottom), with a chemical potential, counted from the element at 0 K, of −1.79 eV for Se, in equilibrium with elemental Au, solid Au₂O₃ from the Materials Project and solid Au₂(Se₂O₅)(SeO₃)₂ from the Materials Project. By these energies the crystal can't form from O₂ at 1000 K and 1 bar (−1.10 eV for O), so, of the growths that its competing phases allow, the one that needs the least of that gas is taken, whether or not it is the best. These energies put the crystal 33 meV per atom above its competing phases of other formulas, so it is taken as level with them, which narrows the chemical potentials' range or fixes them.", "At a charge of −1 the defect can capture a hole from the valence-band top, which frees 1.32 eV. Its luminescence isn't settled, since its levels aren't, so these numbers are only for information. The atoms then move, by 15.6 amu^½ Å in mass-weighted distance, and give 0.29 eV to phonons, so the emission peaks at 1.03 eV. Of that relaxation, 0.11 eV is the correction for the cell's size, mostly for the ions' polarisation beyond it. The motion and its forces are only those within the cell. By the forces that set off that motion, the phonons' mean energy is 60 meV, and so the Huang–Rhys factor is 4.9. That makes the band 0.31 eV wide at half its height in the cold, and 0.34 eV at 300 K. The two states' parabolas cross 0.90 eV up, which is the classical barrier to capture without light. Any error in HSE06's gap passes into these energies.", "At a charge of +2 at least one starting structure didn't settle, or rearranged the whole cell, and is left out. That near the conduction-band bottom, and at so high a charge, (−1/−2) may not lie in the gap at all, given the error of the correction for the cell's size.", "These further numbers aren't settled. A state at a charge of +2 isn't counted, since the whole cell rearranged. If it is counted, then by r²SCAN+rVV10's own states, at +2, 0, −1 and −2, the uncounted state at a charge of +2 misses being stable by 0.56 eV. A carrier in a wide orbital is counted from its band edge there, and moves with it from r²SCAN to HSE06. The energy of so spread a hole depends on the cell. At its one k-point, the perfect crystal's highest filled level lies 0.04 eV below the valence-band top.", "The remaining notes are on the crystal's structure and ground state.", "The crystal's relaxation moved far from the starting structure.", "Learned potentials relaxed some other structures of this formula and put them higher, and DFT didn't calculate them, so one may still be lower."]}, "run_times": {"this_property": ["Our DFT code, r²SCAN single point (10 atoms, 72 k-points): 12 s on 4 vCPUs (AMD EPYC).", "Our DFT code, r²SCAN single point (10 atoms, 280 k-points): 10 s on 16 vCPUs (AMD EPYC).", "Our DFT code, r²SCAN single point with band energies (10 atoms, 72 k-points, bands at 239 k-points): 7 s on 16 vCPUs (AMD EPYC).", "Our DFT code, r²SCAN single point with band energies (10 atoms, 72 k-points, bands at 67 k-points): 24 s on 4 vCPUs (AMD EPYC).", "Our DFT code, HSE06 single point with band energies (10 atoms, 108 k-points, bands at 6 k-points): 2.3 min on 16 vCPUs (AMD EPYC).", "Our DFT code, r²SCAN single point with band energies (10 atoms, 126 k-points, bands at 4 k-points): 14 s on 4 vCPUs (AMD EPYC).", "Our DFT code, r²SCAN DFPT Γ-point phonons, permittivity and Born charges with their ground state (10 atoms, 168 k-points, further k-points of its own for the field's response): 67 s on 16 vCPUs (AMD EPYC).", "pydefect, finite-size charge corrections, 15 runs: 2 to 4 s each on 4 vCPUs (AMD EPYC), summing to 39 s.", "Its runs, timed or not, include those on the perfect crystal, and any on an element, but not those behind its hull of competing phases."]}}